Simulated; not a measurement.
{"formula": "Si2(CN2)N2", "space_group": "Aea2", "property": "a calculation that gave no result", "of": {"calculation": "band gap's change with temperature"}, "method": {"name": "the non-adiabatic theory of Allen, Heine and Cardona, with r²SCAN's electrons and harmonic phonons from displaced atoms in a supercell", "program": "VASP 6.6.1, and our DFT code for the ground state and the response to a field"}, "notes": ["The remaining notes are on the crystal's structure and ground state.", "The gap in r²SCAN is typically 20 to 30% too narrow, by our tests."], "structure": {"cell": {"a": 5.469, "b": 13.925, "c": 4.85}, "sites": [["Si", "8b", 0.0971, 0.2023, 0], ["C", "4a", 0, 0, 0.0489], ["N", "8b", 0.0286, 0.0856, 0.0551], ["N", "8b", 0.1257, 0.2281, 0.6543]], "relaxed_in": "r²SCAN", "starting_structure": "a calculated one from the Materials Project"}, "ground_state": {"method": "r²SCAN", "program": "our DFT code", "energy_above_hull_meV_per_atom": 85, "magnetic_order": "none"}, "notes_on_the_results": {"notes": ["In r²SCAN it has an imaginary phonon, of 5i meV, away from Γ, so there are no harmonic vibrations to average over. So soft a mode depends on the functional and the meshes, and needn't mean that the crystal distorts. That phonon's wave vector is (0, 1, 0), in the reciprocal axes of the cell that is given."]}, "run_times": {"this_calculation": ["Our DFT code, r²SCAN single point (14 atoms, 75 k-points): 10 s on 4 vCPUs (Intel Xeon).", "Our DFT code, r²SCAN DFPT permittivity and Born charges with their ground state (14 atoms, 75 k-points, 75-point k-mesh for the density and further k-points of its own for the field's response): 8 s on 16 vCPUs (AMD EPYC).", "The learned potential PET-OMAD, relaxation, and quasi-harmonic phonons in supercells (14-atom unit cell): 2.8 min on 4 vCPUs (AMD EPYC).", "The learned potential PET-MAD, relaxation, and quasi-harmonic phonons in supercells (14-atom unit cell): 2.5 min on 4 vCPUs (AMD EPYC)."]}}